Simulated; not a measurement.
{"material": "amorphous Hf₆₆Sc₂₀Zr₁₄ oxide", "family": "amorphous high-κ oxides", "design": {"base": "Hf", "second": "Sc", "second_percent": 20, "third": "Zr", "third_percent": 14, "fourth": null, "fourth_percent": 0, "nitrogen": 0}, "nominal_atomic_percent": {"Hf": 22.76, "O": 65.52, "Sc": 6.9, "Zr": 4.83}, "method": "One cell of this glass, which learned potentials quenched from the melt and DFT then relaxed. One cell's values scatter about the glass's. Springs kept the hot anions from pairing. So fast a quench leaves more disorder than a real glass has, and the composition may really crystallise or unmix. VASP then calculated the cells in r²SCAN+rVV10 at one k-point, without spin. A cell counts as relaxed if no force is over 0.15 eV/Å. A learned potential proposes how the ions follow a strain or a field, and directions in which it slides are pinned. That can leave one cell's modulus a fifth too high. The moduli are Voigt's averages, an upper bound. Neighbours are counted within 1.32 times the cation's usual distance to its three nearest anions, and their means are over the cations. The mean bond length averages each kind of bond's median. The formation energy is from the elements' crystals and molecules, whose runs had their own cutoff and k-meshes, with no correction. The electrons' responses are plain r²SCAN's. The spectrum is of independent electrons on a finer mesh, with the empty bands raised by HSE06's shift. Tauc's line is fitted where α is 30,000 to 200,000 per cm, and no gap is given where it ends well below the cells' lowest transitions. The index is at 633 nm, from ε∞ in a finite field, with that spectrum's dispersion.", "check_against_measurements": {"summary": "Against measurements on dense films and bulk glasses of oxides and oxynitrides, this method's mean error, and its root-mean-square error in a change, were: density 1% low and 5% (45 cases); Young's modulus 18% low and 21% (29 cases); index 1% high and 3% (34 cases); dielectric constant κ 3% low and 37% (76 cases); Tauc gap 13% low and 23% (31 cases, and 1 with no value). Over amorphous materials of all sorts, they were 1% high and 2% for 50 bond lengths, and 1% high and 13% for 53 coordination numbers. No formation energy or thermal conductivity was compared.", "properties": {"density": {"bar": "met", "least_change_taken_as_resolved": "12%"}, "Young's modulus": {"bar": "missed, with an error in a change of 21% (23% among films), against a bar of 11% and 64% for predicting no change", "least_change_taken_as_resolved": "26%"}, "refractive index": {"bar": "missed, with an error in a change of 4.1% among films, against a bar of 3.5% and 19% for predicting no change", "least_change_taken_as_resolved": "7%"}, "dielectric constant κ": {"bar": "missed, with an error in a change of 37% (45% among films), against a bar of 15% and 90% for predicting no change", "least_change_taken_as_resolved": "57%"}, "Tauc gap": {"bar": "missed, with an error in a change of 23%, against a bar of 9% and 39% for predicting no change", "least_change_taken_as_resolved": "26%"}, "mean bond length": {"bar": "missed, with an error in a change of 2.7% among films, against a bar of 2% and 22% for predicting no change", "least_change_taken_as_resolved": "4%"}, "mean coordination number": {"bar": "missed, with an error in a change of 13% (15% among films), against a bar of 10% and 69% for predicting no change", "least_change_taken_as_resolved": "17%"}}}, "atoms_in_the_cell": {"Hf": 23, "O": 65, "Sc": 6, "Zr": 5}, "density_g_per_cm3": 8.347, "youngs_modulus_gpa": 163.885, "mean_coordination": 6.647, "mean_bond_length_angstrom": 2.118, "formation_energy_ev_per_atom": -3.752, "static_dielectric_constant": 19.872, "refractive_index": 2.146, "tauc_gap_ev": 5.271, "bulk_modulus_gpa": 159.325, "shear_modulus_gpa": 61.678, "electronic_dielectric_constant": 4.465, "hse06_gap_between_levels_at_gamma_ev": 5.125, "failures": [], "structure_from_the_learned_potential": {"cubic_cell_side_angstrom": 10.55, "positions_angstrom": {"Hf": [[0.508, 9.721, 0.339], [0.393, 4.416, 4.59], [2.89, 4.067, 9.578], [7.268, 9.319, 2.63], [10.509, 10.097, 7.456], [10.534, 2.417, 9.215], [6.182, 6.856, 8.418], [8.746, 1.901, 2.069], [10.294, 9.914, 3.735], [3.893, 4.442, 3.149], [2.98, 7.473, 8.724], [3.258, 5.297, 6.2], [8.366, 4.653, 6.927], [2.518, 10.339, 5.07], [5.738, 6.596, 1.12], [2.133, 7.333, 1.391], [0.696, 7.269, 6.296], [5.183, 1.656, 4.203], [5.689, 2.838, 8.156], [3.196, 0.159, 9.525], [8.841, 7.52, 9.793], [9.574, 7.033, 2.16], [5.37, 9.891, 6.7]], "O": [[7.419, 3.387, 1.461], [5.7, 4.97, 2.366], [3.93, 3.974, 7.608], [1.106, 0.793, 3.981], [6.443, 8.455, 4.277], [2.511, 8.777, 10.44], [1.595, 0.595, 6.704], [9.235, 1.117, 8.205], [3.962, 8.915, 5.415], [9.557, 9.509, 9.38], [10.314, 2.902, 2.908], [1.696, 6.082, 4.919], [5.486, 8.466, 1.888], [9.616, 0.196, 5.681], [9.909, 5.785, 5.954], [6.486, 0.505, 5.349], [2.457, 5.946, 10.182], [6.231, 0.615, 8.014], [7.131, 2.877, 6.686], [8.324, 6.538, 8.032], [8.499, 8.534, 1.149], [9.572, 2.871, 0.354], [7.124, 6.208, 10.275], [3.992, 9.374, 8.227], [1.065, 0.518, 9.31], [6.554, 4.758, 8.211], [8.477, 0.317, 3.412], [9.393, 5.221, 3.272], [7.328, 5.644, 5.314], [4.35, 5.97, 4.622], [3.77, 1.78, 8.594], [3.779, 6.353, 2.07], [0.192, 7.67, 0.09], [2.365, 0.419, 0.988], [7.626, 0.632, 0.776], [10.357, 0.544, 1.664], [1.485, 3.274, 8.289], [9.305, 3.919, 8.558], [7.143, 8.689, 9.347], [1.956, 3.682, 5.667], [1.99, 3.831, 2.911], [7.379, 2.644, 3.833], [0.886, 6.077, 2.209], [9.483, 3.328, 5.618], [4.778, 7.131, 9.909], [7.445, 6.637, 2.409], [1.578, 3.161, 0.295], [3.051, 8.674, 2.828], [4.735, 3.561, 10.24], [8.991, 8.254, 3.833], [4.524, 2.673, 2.317], [1.366, 8.555, 7.846], [4.375, 6.647, 7.418], [1.057, 8.902, 5.055], [4.07, 1.001, 5.945], [4.85, 0.428, 0.117], [1.926, 6.123, 7.517], [3.488, 0.722, 3.496], [0.559, 8.678, 2.25], [5.888, 0.433, 2.601], [9.383, 5.623, 0.511], [9.557, 8.412, 6.711], [4.554, 3.487, 4.8], [6.98, 2.412, 9.625], [6.494, 8.249, 6.863]], "Sc": [[2.66, 2.306, 6.913], [8.04, 4.27, 10.154], [4.076, 10.167, 1.868], [0.265, 4.309, 1.427], [7.981, 7.628, 5.626], [1.661, 1.792, 2.344]], "Zr": [[5.809, 2.123, 0.845], [8.24, 1.636, 5.466], [4.563, 7.773, 3.86], [7.407, 4.808, 3.469], [7.678, 0.12, 9.364]]}}, "structure_relaxed_by_dft": {"cubic_cell_side_angstrom": 10.531, "positions_angstrom": {"Hf": [[0.495, 9.707, 0.344], [0.389, 4.402, 4.581], [2.883, 4.052, 9.534], [7.263, 9.323, 2.614], [10.498, 10.065, 7.441], [10.511, 2.406, 9.187], [6.172, 6.838, 8.4], [8.741, 1.896, 2.061], [10.277, 9.889, 3.74], [3.878, 4.458, 3.131], [2.974, 7.455, 8.706], [3.276, 5.283, 6.176], [8.339, 4.632, 6.905], [2.519, 10.316, 5.052], [5.726, 6.599, 1.112], [2.123, 7.335, 1.392], [0.703, 7.236, 6.293], [5.18, 1.682, 4.208], [5.673, 2.821, 8.154], [3.183, 0.156, 9.513], [8.835, 7.498, 9.766], [9.556, 7.021, 2.159], [5.357, 9.87, 6.687]], "O": [[7.418, 3.395, 1.473], [5.684, 4.952, 2.327], [3.931, 3.961, 7.593], [1.105, 0.791, 3.976], [6.442, 8.463, 4.267], [2.502, 8.76, 10.415], [1.596, 0.583, 6.698], [9.206, 1.112, 8.169], [3.96, 8.893, 5.414], [9.541, 9.494, 9.368], [10.29, 2.907, 2.906], [1.716, 6.077, 4.907], [5.481, 8.48, 1.871], [9.604, 0.173, 5.671], [9.897, 5.756, 5.94], [6.471, 0.494, 5.343], [2.459, 5.929, 10.169], [6.209, 0.615, 8.007], [7.104, 2.865, 6.678], [8.306, 6.511, 7.997], [8.499, 8.528, 1.141], [9.552, 2.856, 0.35], [7.116, 6.202, 10.253], [3.98, 9.356, 8.206], [1.054, 0.512, 9.293], [6.55, 4.733, 8.22], [8.468, 0.328, 3.42], [9.365, 5.219, 3.27], [7.312, 5.625, 5.299], [4.363, 5.967, 4.602], [3.742, 1.786, 8.583], [3.772, 6.357, 2.072], [0.202, 7.648, 0.094], [2.356, 0.414, 0.985], [7.612, 0.618, 0.799], [10.346, 0.554, 1.672], [1.477, 3.254, 8.257], [9.286, 3.905, 8.538], [7.134, 8.664, 9.317], [1.933, 3.678, 5.661], [1.978, 3.83, 2.898], [7.325, 2.637, 3.84], [0.881, 6.063, 2.204], [9.461, 3.306, 5.6], [4.771, 7.126, 9.886], [7.417, 6.645, 2.403], [1.577, 3.147, 0.281], [3.043, 8.675, 2.832], [4.726, 3.547, 10.218], [8.977, 8.238, 3.824], [4.502, 2.682, 2.326], [1.37, 8.531, 7.835], [4.368, 6.626, 7.394], [1.056, 8.882, 5.056], [4.068, 1.0, 5.939], [4.837, 0.442, 0.117], [1.93, 6.089, 7.513], [3.488, 0.732, 3.496], [0.562, 8.664, 2.242], [5.875, 0.459, 2.601], [9.363, 5.615, 0.505], [9.546, 8.377, 6.713], [4.502, 3.504, 4.812], [6.974, 2.394, 9.624], [6.483, 8.226, 6.848]], "Sc": [[2.656, 2.296, 6.879], [8.021, 4.259, 10.129], [4.078, 10.162, 1.875], [0.274, 4.303, 1.411], [7.972, 7.606, 5.615], [1.665, 1.789, 2.338]], "Zr": [[5.797, 2.126, 0.864], [8.223, 1.618, 5.471], [4.568, 7.771, 3.855], [7.383, 4.793, 3.441], [7.656, 0.126, 9.353]]}}, "run_times": ["melt and quench on the learned potential PET-MAD-S 1.6 (with VASP's single points, to correct its pressure), 6 runs (96 to 104 atoms): 5,856 to 10,837 s each on 4 vCPUs (AMD EPYC).", "r²SCAN+rVV10 relaxation in VASP, 6 runs (96 to 104 atoms): 298 to 1,497 s each on 16 vCPUs (AMD EPYC, Intel Xeon).", "r²SCAN response to a field in VASP, 4 runs (99 to 104 atoms): 1,790 to 3,824 s each on 16 vCPUs (AMD EPYC).", "r²SCAN+rVV10 force constants in VASP, 4 runs (99 to 104 atoms): 446 to 1,274 s each on 16 vCPUs (AMD EPYC).", "r²SCAN+rVV10 elastic constants in VASP, 6 runs (96 to 104 atoms): 558 to 1,457 s each on 16 vCPUs (AMD EPYC, Intel Xeon).", "HSE06 levels in VASP, 4 runs (99 to 104 atoms): 185 to 516 s each on 16 vCPUs (AMD EPYC, Intel Xeon).", "r²SCAN optical spectrum in VASP, 4 runs (99 to 104 atoms): 716 to 1,108 s each on 16 vCPUs (AMD EPYC, Intel Xeon)."]}